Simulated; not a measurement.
{"formula": "La2MgNiO6", "space_group": "C2/m", "property": "dielectric response", "method": {"name": "r²SCAN+U (U = 2.4 eV on Ni) perturbation theory, at 0 K", "program": "dft", "known_error": "In our tests against measurements, in r²SCAN without a U, electronic permittivities over 5, in transition metals' compounds, were typically 16% too high (12 crystals), and static ones from 20 to 40 were 16% off (20, mostly measured at room temperature)."}, "notes": ["The indices and the reflectance, at normal incidence, hold well below the gap and above the vibrations, and the polarisability is by Clausius and Mossotti's relation. A single permittivity is a mean over directions, and the single index and the reflectance follow from the mean electronic permittivity. The principal indices are listed lowest first, and the birefringence is their spread.", "Tensors have x along a and y in the plane of a and b, and a Born tensor is that of the atom at its site's listed position, with a row for each direction of the field. An element's sites are numbered in the structure's order.", "The listed frequencies are harmonic, at Γ and transverse, with each degenerate set given once. Stability away from Γ wasn't calculated.", "The remaining notes are on the crystal's structure and ground state.", "In a compound of low-spin Fe, Co or Ni without moments, the gap in r²SCAN+U can be too wide as well as too narrow."], "caution": "Some of these results are doubtful; see the notes after them.", "structure": {"cell": {"a": 9.404, "b": 5.417, "c": 5.49, "beta": 125.39}, "sites": [["La", "4i", 0.2491, 0, 0.7461], ["Mg", "2a", 0, 0, 0], ["Ni", "2d", 0, 0.5, 0.5], ["O", "4i", 0.2603, 0, 0.2005], ["O", "8j", 0.032, 0.2585, 0.2935]], "relaxed_in": "r²SCAN+U (U = 2.4 eV on Ni)", "starting_structure": "a calculated one from the Alexandria database"}, "values": {"static_permittivity": 22.8, "electronic_permittivity": 6.0, "ionic_permittivity": 16.8, "refractive_index": 2.45, "principal_refractive_indices": [2.437, 2.441, 2.468], "birefringence": 0.031, "reflectance_below_the_gap": 0.177, "electronic_polarisability_Å3_per_formula_unit": 17.0, "static_permittivity_tensor": [[22.2, 0, 0.2], [0, 25.2, 0], [0.2, 0, 20.9]], "electronic_permittivity_tensor": [[6.07, 0, -0.05], [0, 5.94, 0], [-0.05, 0, 5.99]], "born_charges_e": [{"site": "La", "mean": 4.31, "tensor": [[4.29, 0, 0.02], [0, 4.23, 0], [-0.41, 0, 4.41]]}, {"site": "Mg", "mean": 2.81, "tensor": [[2.76, 0, -0.48], [0, 2.83, 0], [0.41, 0, 2.85]]}, {"site": "Ni", "mean": 2.07, "tensor": [[2.14, 0, -0.06], [0, 1.99, 0], [0.09, 0, 2.08]]}, {"site": "O1", "mean": -2.27, "tensor": [[-2.3, 0, -0.33], [0, -1.85, 0], [-0.3, 0, -2.67]]}, {"site": "O2", "mean": -2.24, "tensor": [[-2.22, 0.31, 0.29], [0.36, -2.4, -0.23], [0.23, -0.22, -2.1]]}], "infrared_active_frequencies_cm-1": [152, 163, 180, 282, 308, 352, 362, 371, 381, 437, 445, 460, 617, 620, 632], "permittivity_that_each_adds": [5.26, 4.15, 3.63, 0.0, 0.04, 0.4, 0.72, 0.75, 0.39, 0.04, 0.12, 0.27, 0.35, 0.37, 0.3], "other_optical_frequencies_cm-1": [54, 93, 140, 143, 150, 225, 396, 412, 432, 576, 577, 703], "highest_polar_longitudinal_frequency_cm-1": 703}, "ground_state": {"method": "r²SCAN+U", "program": "dft", "energy_above_hull_meV_per_atom": 0, "magnetic_order": "none"}, "notes_on_the_results": {"notes": ["The k-mesh may be coarse for the vibrations. It wasn't refined further, since a small error in their forces would change the static permittivity by under 4%.", "Of the 16.8 that the ions add to the mean permittivity, 5.26 comes from the vibration at 152 cm⁻¹ (kinetic energy 40% O, 38% La and 19% Ni), 4.15 from that at 163 cm⁻¹ (39% La, 36% O and 21% Ni) and 3.63 from that at 180 cm⁻¹ (39% La, 34% O and 23% Ni). The polar vibrations' mean frequency, weighted by what each adds and taken over inverse squares, is 180 cm⁻¹.", "The lowest optical vibration's kinetic energy is 100% O, and the highest one's 100% O.", "The structure's symmetry forbids piezoelectricity."]}, "run_times": {"this_property": ["r²SCAN+U DFPT Γ-point phonons, permittivity and Born charges with their ground state (10 atoms, 5×5×5 k-mesh, further k-points of its own for the field's response): 88 s on 16 vCPUs (Intel Xeon)."]}}